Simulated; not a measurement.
{"formula": "InAl3N4", "space_group": "Cm", "property": "Seebeck coefficient against doping and temperature", "of": {"carriers": "electrons"}, "method": {"name": "Boltzmann equation at a constant relaxation time, on HSE06's bands with spin–orbit coupling, as our own script fitted them to its levels and r²SCAN's", "program": "The DFT code and BoltzTraP2 26.3.1"}, "notes": ["BoltzTraP2 interpolated the bands from 299 k-points that symmetry leaves distinct, and misses further points near the edges by about 1 meV.", "Each mass is that of one parabolic band with as many electrons and the same conductivity or Seebeck coefficient.", "The values without an axis are for grains of all orientations side by side. In so low a symmetry the axes are the conductivity's principal ones, which are found anew at each doping and temperature.", "While one sign of carrier conducts, the coefficient depends on how the relaxation time changes with energy, and not on its length. The second set of values has scattering in proportion to the density of states, which in doped crystals missed measurements by more, nearly always falling short, and sometimes had the wrong sign.", "The highest power factor is sought among the dopings of 10¹⁷ to 10²¹ per cm³ that give the coefficient the carriers' own sign, and leave the Fermi level within 0.5 eV of the gap.", "Doping only moves the Fermi level in the static crystal's bands, which is crude at 10²¹ per cm³. Phonon drag and polarons are left out, and whether the crystal can be so doped or so heated isn't calculated.", "The remaining notes are on the crystal's structure and ground state.", "The gap in r²SCAN is typically 20 to 30% too narrow, by our tests."], "caution": "Some of these results are doubtful; see the notes after them.", "structure": {"cell": {"a": 11.774, "b": 3.202, "c": 5.575, "beta": 117.84}, "sites": [["In", "2a", 0, 0, 0], ["Al", "2a", 0.2443, 0, 0.5813], ["Al", "2a", 0.4968, 0, 0.5036], ["Al", "2a", 0.7546, 0, 0.0932], ["N", "2a", 0.2037, 0, 0.2049], ["N", "2a", 0.4232, 0, 0.734], ["N", "2a", 0.6861, 0, 0.6944], ["N", "2a", 0.9375, 0, 0.2983]], "relaxed_in": "r²SCAN", "starting_structure": "an ordered model of a disordered alloy, made by putting other elements into a structure from the Materials Project or the Crystallography Open Database and relaxing it with the learned potential PET-OMat"}, "values": {"net_doping_per_cm3": [1e+18, 1e+19, 1e+20, 1e+21], "seebeck_coefficient_microvolt_per_K": {"300 K": [-323, -143, -38, null], "600 K": [-413, -222, -75, null], "900 K": [-467, -273, -108, null]}, "seebeck_coefficient_with_scattering_by_density_of_states_microvolt_per_K": {"300 K": [-274, -105, -20, null], "600 K": [-363, -175, -43, null], "900 K": [-414, -222, -66, null]}, "seebeck_coefficient_by_axis_microvolt_per_K": {"best conducting": {"300 K": [-323, -143, -38, null], "600 K": [-413, -222, -75, null], "900 K": [-467, -273, -108, null]}, "second": {"300 K": [-323, -144, -39, null], "600 K": [-414, -223, -76, null], "900 K": [-468, -274, -108, null]}, "third": {"300 K": [-323, -143, -38, null], "600 K": [-413, -221, -75, null], "900 K": [-466, -272, -107, null]}}, "conductivity_over_relaxation_time_1e18_per_ohm_m_s": {"300 K": [0.1, 1.0, 9.1, null], "600 K": [0.1, 0.99, 9.0, null], "900 K": [0.096, 0.95, 8.8, null]}, "conductivity_over_relaxation_time_by_axis_1e18_per_ohm_m_s": {"best conducting": {"300 K": [0.11, 1.1, 9.8, null], "600 K": [0.11, 1.1, 9.6, null], "900 K": [0.1, 1.0, 9.4, null]}, "second": {"300 K": [0.1, 1.0, 9.0, null], "600 K": [0.098, 0.97, 8.9, null], "900 K": [0.094, 0.94, 8.7, null]}, "third": {"300 K": [0.099, 0.97, 8.6, null], "600 K": [0.095, 0.94, 8.4, null], "900 K": [0.091, 0.9, 8.2, null]}}, "fermi_level_above_the_conduction_band_bottom_eV": {"300 K": [-0.03, 0.05, 0.27, null], "600 K": [-0.12, 0.02, 0.27, null], "900 K": [-0.23, -0.04, 0.25, null]}, "conductivity_mass_in_electron_masses": {"300 K": [0.27, 0.28, 0.31, null], "600 K": [0.28, 0.29, 0.31, null], "900 K": [0.29, 0.3, 0.32, null]}, "seebeck_mass_in_electron_masses": {"300 K": [0.26, 0.27, 0.28, null], "600 K": [0.27, 0.27, 0.28, null], "900 K": [0.27, 0.27, 0.28, null]}, "highest_power_factor_over_relaxation_time_1e10_W_per_m_K2_s": {"300 K": 2.1, "600 K": 5.8, "900 K": 10}, "doping_at_that_power_factor_per_cm3": {"300 K": 1e+19, "600 K": 3e+19, "900 K": 6e+19}, "seebeck_coefficient_at_that_power_factor_microvolt_per_K": {"300 K": -131, "600 K": -136, "900 K": -135}, "gap_of_these_bands_eV": 3.5}, "ground_state": {"method": "r²SCAN", "program": "dft", "energy_above_hull_meV_per_atom": 85, "magnetic_order": "none"}, "notes_on_the_results": {"notes": ["The bands are r²SCAN's, corrected by a fit to HSE06's own levels at 73 k-points. Near the edges the fit misses a point that is left out of it by about 1 meV, on average.", "The bands have a gap of 3.50 eV, against a gap of 2.75 eV in r²SCAN with spin–orbit coupling.", "Within 0.3 eV of their bottom, the conduction bands have minima at Γ (one valley).", "A null Seebeck coefficient at one doping is where the Fermi level would lie over 0.5 eV beyond the gap, which wasn't calculated."], "on_the_method": {"known_error": "In our only tests with gaps over 1 eV in r²SCAN, on three oxides and TiCoSb, whose gaps reach 2.2 eV, it fell short of all 14 measured coefficients, typically by a third."}}, "run_times": {"this_property": ["r²SCAN+SOC single point with band energies, 4 runs (8 atoms, 96 k-points): from 8 s (bands at 47 k-points) to 15 s (bands at 155 k-points) on 16 vCPUs (AMD EPYC), summing to 43 s.", "r²SCAN+SOC single point with band energies (8 atoms, 96 k-points, bands at 9 k-points): 12 s on 4 vCPUs (AMD EPYC).", "Gaussian-process model of a hybrid's correction to the bands, 3 runs: 2 to 3 s each on 4 vCPUs (AMD EPYC), summing to 7 s.", "HSE06+SOC single point with band energies, 2 runs (8 atoms, 72 k-points, light settings): 51 s (bands at 20 k-points) and 60 s (bands at 28 k-points) on 16 vCPUs (AMD EPYC).", "BoltzTraP2, band interpolation and Boltzmann transport (8 atoms, 10 bands, 299 irreducible k-points): 9 s on 4 vCPUs (AMD EPYC).", "BoltzTraP2, band interpolation and search for valleys (8 atoms, 10 bands, 299 irreducible k-points): 9 s on 4 vCPUs (AMD EPYC).", "Together these used 44 vCPU-minutes."]}}